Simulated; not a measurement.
{"formula": "C4H8AgFN8", "space_group": "P-1", "property": "orbital make-up of the electronic states", "method": {"name": "r²SCAN+rVV10, with Löwdin's projections of the states", "program": "our DFT code", "known_error": "In our tests on 61 crystals, our DFT code and VASP agreed within 0.05 eV on a centre and 1 point on a share nine times in ten, but another choice of orbitals often changes a share by 10 to 60% of itself, and typically moves a centre by 0.1 eV, or by 0.3 for an early metal's d and 0.7 for a metal's p."}, "notes": ["Our DFT code projects the states on free atoms' orbitals, made orthogonal by Löwdin's method, and our own script averages over energy, so counts and shares are approximate.", "A shell's centre is the mean energy of the middle 80% of its filled states, over all its element's atoms, and its marks are the means around their 10% and 90% points. Its count includes its share of the bonds, so a formally empty shell has one too.", "Energies are from the valence-band top, and states are counted down to −12 eV. A shell may have gaps between its marks, so its centre is a mean and needn't be a level. Weight in a distant band can pull a mark far out, and the centre too.", "The shares of the highest filled and the lowest empty state are means over any states that are degenerate with them. Those within 0.3 eV can differ, since a flatter band nearby can outweigh that state.", "The rest of the states lies in shells that aren't named, such as most elements' outer s, or in no orbital, as between the atoms. Most metals' empty p shells aren't projected on, so their neighbours' counts and shares take in part of that weight.", "The remaining notes are on the crystal's structure and ground state.", "r²SCAN+rVV10 puts Cu's and Ag's filled d levels too high, so such a compound's gap is typically 0.6 to 1.1 eV too narrow, and can close."], "caution": "Some of these results are doubtful; see the notes after them.", "structure": {"cell": {"a": 6.048, "b": 7.525, "c": 9.582, "alpha": 94.02, "beta": 95.78, "gamma": 98.25}, "sites": [["Ag", "2i", 0.1398, 0.3678, 0.4196], ["C", "2i", 0.1464, 0.8728, 0.3217], ["C", "2i", 0.2977, 0.5191, 0.7519], ["C", "2i", 0.3712, 0.3643, 0.1158], ["C", "2i", 0.395, 0.7827, 0.4872], ["N", "2i", 0.0314, 0.0443, 0.7024], ["N", "2i", 0.1216, 0.5245, 0.6898], ["N", "2i", 0.1612, 0.3916, 0.0753], ["N", "2i", 0.2059, 0.8396, 0.4565], ["N", "2i", 0.2574, 0.8242, 0.2158], ["N", "2i", 0.431, 0.2057, 0.0829], ["N", "2i", 0.4359, 0.2659, 0.4744], ["N", "2i", 0.4891, 0.4958, 0.8119], ["H", "2i", 0.0392, 0.2796, 0.0578], ["H", "2i", 0.0766, 0.0012, 0.7994], ["H", "2i", 0.1012, -0.004, 0.6183], ["H", "2i", 0.1119, 0.4995, 0.1251], ["H", "2i", 0.2143, 0.8566, 0.1154], ["H", "2i", 0.3174, 0.1059, 0.0264], ["H", "2i", 0.3791, 0.7452, 0.2307], ["H", "2i", 0.4049, 0.8157, 0.9047], ["F", "2i", 0.1658, 0.9015, 0.9437]], "relaxed_in": "r²SCAN+rVV10", "starting_structure": "a measured one from the Crystallography Open Database"}, "values": {"filled_shells": {"Ag 4d": {"electrons_per_atom": 9.8, "centre_eV": -1.94, "lower_mark_eV": -4.0, "upper_mark_eV": -0.6}, "C 2p": {"electrons_per_atom": 2.0, "centre_eV": -5.96, "lower_mark_eV": -10.1, "upper_mark_eV": -3.2}, "N 2p": {"electrons_per_atom": 4.0, "centre_eV": -4.85, "lower_mark_eV": -10.0, "upper_mark_eV": -0.9}, "H 1s": {"electrons_per_atom": 0.5, "centre_eV": -7.92, "lower_mark_eV": -10.9, "upper_mark_eV": -6.2}, "F 2p": {"electrons_per_atom": 5.7, "centre_eV": -2.76, "lower_mark_eV": -4.4, "upper_mark_eV": -2.3}}, "shares_within_0.3_eV_of_the_valence_band_top_percent": {"N 2p": 43, "Ag 4d": 43, "C 2p": 3, "the rest": 12}, "shares_within_0.3_eV_of_the_conduction_band_bottom_percent": {"C 2p": 46, "N 2p": 32, "H 1s": 1, "Ag 4d": 1, "the rest": 20}, "shares_of_the_highest_filled_state_percent": {"N 2p": 49, "Ag 4d": 39, "C 2p": 2, "the rest": 10}, "shares_of_the_lowest_empty_state_percent": {"C 2p": 45, "N 2p": 31, "Ag 4d": 1, "H 1s": 1, "the rest": 22}}, "ground_state": {"method": "r²SCAN+rVV10", "program": "our DFT code", "energy_above_hull_meV_per_atom": 123, "magnetic_order": "none"}, "notes_on_the_results": {"notes": ["What a shell has below the lowest energy that is counted, as in the 2s bands of N, O and F, is left out, so its count can be short. That limit may run through a band here, so the marks and centres of C 2p and H 1s may depend on it."]}, "run_times": {"this_property": ["Our DFT code, r²SCAN+rVV10 single point with density of states (44 atoms, 60 k-points, 480-point k-mesh for the density of states): 3.4 min on 16 vCPUs (Intel Xeon)."]}}